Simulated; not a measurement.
{"formula": "K2Mn3F8", "space_group": "C2/m", "property": "refractive index and optical absorption", "method": {"name": "r²SCAN+U by independent particles, moved to HSE06's gap, without excitons, local fields, phonons or spin–orbit coupling", "program": "dft", "known_error": "We have no test on magnets, and in our tests on 54 other crystals with direct gaps over 1.2 eV, it missed the refractive index measured below the gap by 3% on average."}, "notes": ["In a magnet one shift for all transitions is crude, and those within an ion's own shell, which colour many such crystals, are missing.", "The onsets share the error of HSE06's gap. We have no test on such salts of divalent manganese, and in our tests on ten ionic halides without moments, to which it gave 4 to 6 eV, HSE06 was 1.1 to 2.6 eV narrower than the measured band gap.", "The remaining notes are on the crystal's structure and ground state.", "In our tests on five chlorides and bromides, the gap in r²SCAN with a U was up to 1.5 eV too narrow. We have tested no fluoride, whose gap may be several eV too narrow.", "r²SCAN+U can choose the wrong magnetic order, or give one to a crystal that really has none."], "caution": "The crystal's structure or ground state is in some doubt; see the notes after the results.", "structure": {"cell": {"a": 12.371, "b": 6.632, "c": 5.585, "beta": 110.02}, "sites": [["K", "4i", 0.2777, 0, 0.8362], ["Mn", "2a", 0, 0, 0], ["Mn", "4h", 0, 0.2597, 0.5], ["F", "4i", 0.0921, 0, 0.4069], ["F", "4i", 0.3966, 0, 0.5348], ["F", "8j", 0.0976, 0.2159, 0.8861]], "relaxed_in": "r²SCAN+U (U = 1.7 eV on Mn)", "starting_structure": "a calculated one from the Alexandria database"}, "values": {"refractive_index_at_long_wavelengths": 1.42, "electronic_permittivity": 2.0, "refractive_index_at_589_nm": 1.42, "refractive_index_at_589_nm_by_polarisation": {"nearly perpendicular to the bc plane": 1.42, "at 4° from c": 1.43, "along b": 1.43}, "birefringence_at_long_wavelengths": 0.014, "birefringence_at_589_nm": 0.015, "abbe_number": 76, "onset_of_direct_absorption_at_1_per_μm_eV": 5.9, "onset_above_band_gap_eV": 1.56, "onset_of_direct_absorption_at_10_per_μm_eV": 8.5, "direct_absorption_at_589_nm_per_μm": 0, "efficiency_of_an_ideal_solar_cell_0.5_μm_thick_by_direct_absorption_percent": 0.0}, "ground_state": {"method": "r²SCAN+U", "program": "dft", "energy_above_hull_meV_per_atom": 49, "magnetic_order": "ferromagnetic", "kind_of_order_is_decided_in_this_method": false}, "notes_on_the_results": {"notes": ["Every transition is moved up by 1.18 eV, which makes the least direct gap 4.56 eV, as in HSE06. The band gap in HSE06 is 4.34 eV, and without phonons nothing is absorbed between the two.", "The transition across r²SCAN+U's least direct gap, at Γ, is forbidden or nearly so: its Kane energy 2|p|²/m is under 0.01 eV. No transition at that point up to 3.0 eV higher has a mean Kane energy of 1 eV.", "Direct absorption that is under 1 per μm, but can still matter in a thick piece, begins at the least direct gap of 4.56 eV.", "Some polarisation reaches 1 per μm at 5.65 eV, and at 6.44 eV all of them do, a spread of 0.79 eV. The first polarisation lies along b and the last at 9° from a, 90° apart.", "Up to 12 eV, the mean ε₂, smoothed by 0.1 eV, has a peak of 1.7 at 10.3 eV.", "The remaining notes are on the crystal's structure and ground state.", "The magnetic order is undecided, since the lowest states are too close to rank with confidence.", "The gap depends on the order: in r²SCAN+U and on the same k-points, another state, with opposed spins and no net moment, has a gap that is 0.23 eV wider."]}, "run_times": {"this_property": ["HSE06 single point with band energies (13 atoms, 30 k-points, bands at 5 k-points, spin-polarised): 26 s on 16 vCPUs (AMD EPYC).", "r²SCAN+U single point with independent-particle optics (13 atoms, 192 k-points, 96-point k-mesh for the optics, 127 bands, k·p interpolation between the k-points, spin-polarised): 46 s on 16 vCPUs (AMD EPYC).", "r²SCAN+U single point with independent-particle optics (13 atoms, 192 k-points, 1 k-point for the optics, 38 empty bands, spin-polarised): 38 s on 16 vCPUs (AMD EPYC).", "Together these used 29 vCPU-minutes."]}}